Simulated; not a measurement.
{"formula": "C6H18N16O6", "space_group": "P-1", "property": "electric field gradients and quadrupole couplings", "method": {"name": "r²SCAN+rVV10", "program": "dft", "known_error": "In our tests on 74 crystals, 83 quadrupole couplings of various elements lay typically 10% from the measured ones, and within 25% four times in five, though small ones can be far off."}, "notes": ["The gradients are for atoms at rest. Vzz is the tensor's principal value of largest size. A coupling is the size of eQVzz/h, for the isotope's tabulated quadrupole moment Q (Stone, IAEA, INDC(NDS)-0833, 2021). A site's number counts its element's sites in the structure's order.", "Our tests had no ²H, and no ¹⁴N in a molecule. Where water or a CH₃, NH₃ or NH₄ group turns, a measured coupling is an average, and can be far smaller.", "The remaining notes are on the crystal's structure and ground state.", "In a crystal of molecules, the gap in r²SCAN+rVV10 was typically 35 to 45% narrower than by G₀W₀ in our tests."], "caution": "Some of these results are doubtful; see the notes after them.", "structure": {"cell": {"a": 4.638, "b": 7.467, "c": 12.629, "alpha": 64.39, "beta": 80.09, "gamma": 84.37}, "sites": [["C", "2i", 0.0884, 0.4766, 0.4543], ["C", "2i", 0.3901, 0.9543, 0.2347], ["C", "2i", 0.4044, 0.3685, 0.36], ["H", "2i", 0.0686, 0.1448, 0.155], ["H", "2i", 0.06, 0.1482, 0.9085], ["H", "2i", 0.1119, 1.015, 0.36], ["H", "2i", 0.2628, 0.2437, 0.7107], ["H", "2i", 0.2282, 0.554, 0.1158], ["H", "2i", 0.2556, 0.5243, 0.0001], ["H", "2i", 0.3354, 0.0753, 0.0619], ["H", "2i", 0.3157, 0.3081, 0.8718], ["H", "2i", 0.4072, 0.8528, 0.4109], ["O", "2i", 0.2178, 0.8557, 0.5919], ["O", "2i", 0.217, 0.6237, 0.0307], ["O", "2i", 0.2702, 0.6943, 0.7782], ["N", "2i", 0.0316, 0.5599, 0.341], ["N", "2i", 0.2381, 0.4903, 0.2797], ["N", "2i", 0.2433, 0.0586, 0.1446], ["N", "2i", 0.2803, 0.1656, 0.8873], ["N", "2i", 0.3227, 0.3522, 0.4706], ["N", "2i", 0.3466, 0.733, 0.6723], ["N", "2i", 0.3018, 0.9466, 0.3423], ["N", "2i", 0.3652, 0.1465, 0.7807]], "relaxed_in": "r²SCAN+rVV10", "starting_structure": "a calculated one from the Materials Cloud three-dimensional crystals database, as copied in the data set Massive Atomic Diversity"}, "values": {"sites": {"C1": {"Vzz_1e21_V_per_m2": -1.33, "asymmetry": 0.77}, "C2": {"Vzz_1e21_V_per_m2": 2.67, "asymmetry": 0.09}, "C3": {"Vzz_1e21_V_per_m2": 1.67, "asymmetry": 0.07}, "H1": {"Vzz_1e21_V_per_m2": 3.5, "asymmetry": 0.17, "isotope": "2H", "quadrupole_coupling_size_MHz": 0.242, "highest_NQR_line_MHz": 0.192}, "H2": {"Vzz_1e21_V_per_m2": 3.47, "asymmetry": 0.14, "isotope": "2H", "quadrupole_coupling_size_MHz": 0.24, "highest_NQR_line_MHz": 0.189}, "H3": {"Vzz_1e21_V_per_m2": 3.27, "asymmetry": 0.2, "isotope": "2H", "quadrupole_coupling_size_MHz": 0.226, "highest_NQR_line_MHz": 0.181}, "H4": {"Vzz_1e21_V_per_m2": 2.86, "asymmetry": 0.2, "isotope": "2H", "quadrupole_coupling_size_MHz": 0.198, "highest_NQR_line_MHz": 0.158}, "H5": {"Vzz_1e21_V_per_m2": 3.48, "asymmetry": 0.14, "isotope": "2H", "quadrupole_coupling_size_MHz": 0.24, "highest_NQR_line_MHz": 0.188}, "H6": {"Vzz_1e21_V_per_m2": 4.39, "asymmetry": 0.1, "isotope": "2H", "quadrupole_coupling_size_MHz": 0.303, "highest_NQR_line_MHz": 0.235}, "H7": {"Vzz_1e21_V_per_m2": 3.25, "asymmetry": 0.18, "isotope": "2H", "quadrupole_coupling_size_MHz": 0.225, "highest_NQR_line_MHz": 0.179}, "H8": {"Vzz_1e21_V_per_m2": 3.42, "asymmetry": 0.17, "isotope": "2H", "quadrupole_coupling_size_MHz": 0.237, "highest_NQR_line_MHz": 0.187}, "H9": {"Vzz_1e21_V_per_m2": 3.22, "asymmetry": 0.18, "isotope": "2H", "quadrupole_coupling_size_MHz": 0.222, "highest_NQR_line_MHz": 0.177}, "O1": {"Vzz_1e21_V_per_m2": -20.8, "asymmetry": 0.84, "isotope": "17O", "quadrupole_coupling_size_MHz": 12.9, "highest_NQR_line_MHz": 3.5}, "O2": {"Vzz_1e21_V_per_m2": -14.6, "asymmetry": 0.84, "isotope": "17O", "quadrupole_coupling_size_MHz": 9.03, "highest_NQR_line_MHz": 2.45}, "O3": {"Vzz_1e21_V_per_m2": -21.1, "asymmetry": 0.82, "isotope": "17O", "quadrupole_coupling_size_MHz": 13.1, "highest_NQR_line_MHz": 3.56}, "N1": {"Vzz_1e21_V_per_m2": -8.52, "asymmetry": 0.48, "Vzz_axis": "at 66° to its shortest bond (to N)", "isotope": "14N", "quadrupole_coupling_size_MHz": 4.21, "highest_NQR_line_MHz": 3.66}, "N2": {"Vzz_1e21_V_per_m2": -8.34, "asymmetry": 0.38, "Vzz_axis": "at 41° to its shortest bond (to C)", "isotope": "14N", "quadrupole_coupling_size_MHz": 4.12, "highest_NQR_line_MHz": 3.48}, "N3": {"Vzz_1e21_V_per_m2": -8.01, "asymmetry": 0.38, "Vzz_axis": "at 86° to the line to its nearest atom, an H", "isotope": "14N", "quadrupole_coupling_size_MHz": 3.96, "highest_NQR_line_MHz": 3.34}, "N4": {"Vzz_1e21_V_per_m2": -11.6, "asymmetry": 0.75, "Vzz_axis": "at 63° to the line to its nearest atom, an H", "isotope": "14N", "quadrupole_coupling_size_MHz": 5.72, "highest_NQR_line_MHz": 5.37}, "N5": {"Vzz_1e21_V_per_m2": -7.18, "asymmetry": 0.16, "Vzz_axis": "at 48° to its shortest bond (to C)", "isotope": "14N", "quadrupole_coupling_size_MHz": 3.55, "highest_NQR_line_MHz": 2.8}, "N6": {"Vzz_1e21_V_per_m2": -2.15, "asymmetry": 0.54, "Vzz_axis": "at 61° to its shortest bond (to O)", "isotope": "14N", "quadrupole_coupling_size_MHz": 1.06, "highest_NQR_line_MHz": 0.94}, "N7": {"Vzz_1e21_V_per_m2": -8.13, "asymmetry": 0.38, "Vzz_axis": "at 87° to the line to its nearest atom, an H", "isotope": "14N", "quadrupole_coupling_size_MHz": 4.02, "highest_NQR_line_MHz": 3.4}, "N8": {"Vzz_1e21_V_per_m2": -11.1, "asymmetry": 0.6, "Vzz_axis": "at 83° to the line to its nearest atom, an H", "isotope": "14N", "quadrupole_coupling_size_MHz": 5.47, "highest_NQR_line_MHz": 4.91}}}, "ground_state": {"method": "r²SCAN+rVV10", "program": "dft", "energy_above_hull_meV_per_atom": 284, "magnetic_order": "none"}, "notes_on_the_results": {"notes": ["By Löwdin's projections, N1's p orbital along the axis of Vzz holds 1.52 electrons, and the two across it 1.13 each on average; N4's p orbital along the axis of Vzz holds 1.76 electrons, and the two across it 1.17 each on average; N8's p orbital along the axis of Vzz holds 1.66 electrons, and the two across it 1.17 each on average. These counts move charge from anions to cations, so they compare only between sites with like neighbours, and to about 0.03 electron. In our tests such counts followed large changes of a gradient, but not always those of about 10%.", "Where the asymmetry is near 1, Vzz's sign and axis say little.", "The remaining notes are on the crystal's structure and ground state.", "The crystal's relaxation moved far from the starting structure."]}, "run_times": {"this_property": ["r²SCAN+rVV10 single point with electric field gradients (46 atoms, 120 k-points): 30 s on 16 vCPUs (Intel Xeon).", "r²SCAN+rVV10 single point (46 atoms, 120 k-points): 56 s on 16 vCPUs (Intel Xeon).", "Together these used 23 vCPU-minutes."]}}